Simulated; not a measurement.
{"formula": "Mg4PdAu5", "space_group": "P4/mmm", "property": "Bader charges", "method": {"name": "r²SCAN, with Bader's analysis of the density", "program": "our DFT code", "known_error": "In our tests on over 100 crystals, our DFT code's and VASP's mean charges of an element differed by 0.01 e in the median, and by about 0.3 e at most, in perchlorates, where our DFT code's match a calculation with all the electrons."}, "notes": ["Sites are numbered by element in the order of the structure's list, and are given only where an element's atoms differ by 0.05 e or more.", "A Bader charge is not an oxidation state: in a salt it's usually smaller, and in an alloy it also counts how the atoms share the space.", "Our own script averages the atoms' charges, and gives any maximum of the density on a bond between two like atoms of a non-metal or metalloid to those atoms.", "Electrons between the atoms, as in an electride, count as an atom's unless the density has a maximum there.", "The values leave out spin–orbit coupling."], "values": {"mean_charges_e": {"Mg": 1.62, "Pd": -0.12, "Au": -1.28}, "charges_of_unlike_sites_e": {"Au1": -1.61, "Au2": -0.83, "Au3": -1.55}, "mean_basin_volumes_Å3": {"Mg": 5.6, "Pd": 16.5, "Au": 26.6}}, "structure": {"cell": {"a": 3.344, "c": 15.4}, "sites": [["Mg", "2g", 0, 0, 0.1906], ["Mg", "2g", 0, 0, 0.3976], ["Pd", "1a", 0, 0, 0], ["Au", "1d", 0.5, 0.5, 0.5], ["Au", "2h", 0.5, 0.5, 0.0982], ["Au", "2h", 0.5, 0.5, 0.2956]], "relaxed_in": "r²SCAN", "starting_structure": "a calculated one from the Alexandria database"}, "ground_state": {"method": "r²SCAN", "program": "our DFT code", "energy_above_hull_meV_per_atom": 54, "magnetic_order": "none"}, "notes_on_the_results": {"notes": ["The remaining notes are on the crystal's structure and ground state.", "Another structure of this formula, one from Alexandria in space group C2/m, lies 23 meV per atom below the crystal."]}, "run_times": {"this_property": ["Our DFT code, r²SCAN single point with Bader charges (10 atoms, 512 k-points): 36 s on 4 vCPUs (Intel Xeon)."]}}